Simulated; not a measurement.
{"formula": "Sr8Pd2Pt", "space_group": "C2/m", "property": "Bader charges", "method": {"name": "r²SCAN, with Bader's analysis of the density", "program": "our DFT code", "known_error": "In our tests on over 100 crystals, our DFT code's and VASP's mean charges of an element differed by 0.01 e in the median, and by about 0.3 e at most, in perchlorates, where our DFT code's match a calculation with all the electrons."}, "notes": ["Sites are numbered by element in the order of the structure's list, and are given only where an element's atoms differ by 0.05 e or more.", "A Bader charge is not an oxidation state: in a salt it's usually smaller, and in an alloy it also counts how the atoms share the space.", "Our own script averages the atoms' charges, and gives any maximum of the density on a bond between two like atoms of a non-metal or metalloid to those atoms.", "Electrons between the atoms, as in an electride, count as an atom's unless the density has a maximum there.", "The values leave out spin–orbit coupling."], "values": {"mean_charges_e": {"Sr": 0.96, "Pd": -2.47, "Pt": -2.69}, "charges_of_unlike_sites_e": {"Sr1": 0.73, "Sr2": 0.96, "Sr3": 1.06}, "mean_basin_volumes_Å3": {"Sr": 33.3, "Pd": 59.0, "Pt": 61.0}}, "structure": {"cell": {"a": 13.315, "b": 9.588, "c": 7.328, "beta": 107.7}, "sites": [["Sr", "4i", 0.138, 0, 0.7524], ["Sr", "4i", 0.4218, 0, 0.2366], ["Sr", "8j", 0.145, 0.2055, 0.2584], ["Pd", "4i", 0.3142, 0, 0.5547], ["Pt", "2a", 0, 0, 0]], "relaxed_in": "r²SCAN", "starting_structure": "a calculated one from the Alexandria database"}, "ground_state": {"method": "r²SCAN", "program": "our DFT code", "energy_above_hull_meV_per_atom": 25, "magnetic_order": "none"}, "run_times": {"this_property": ["Our DFT code, r²SCAN single point with Bader charges (11 atoms, 196 k-points): 17 s on 16 vCPUs (AMD EPYC)."]}}